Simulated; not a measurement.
{"step": "H in the O vacancy + H on a nearby anion → the vacancy + H₂, in a cell of charge +2", "site": "a vacancy of O", "place": "0.7 Å into the amorphous Al₂O₃ from interface 1, orthorhombic Hf₀.₅Zr₀.₅O₂(100) under amorphous Al₂O₃", "stack": "orthorhombic Hf₀.₅Zr₀.₅O₂(100) on amorphous Al₂O₃", "series": ["the reactions of one O vacancy (at O253, a vacancy of O) in a stack of orthorhombic Hf₀.₅Zr₀.₅O₂(100) on amorphous Al₂O₃, by the reagent"], "model": "The clean cell has 285 atoms and is 11.3 × 11.3 Å in the plane. It repeats 13 Å of orthorhombic Hf₀.₅Zr₀.₅O₂ and 11 Å of amorphous Al₂O₃, with no vacuum. The periodic stack has 13 Å of orthorhombic Hf₀.₅Zr₀.₅O₂(100), at its own lattice, and 11 Å of amorphous Al₂O₃, with two abrupt interfaces and no hydrogen. The crystal's longest axis is normal to the interfaces, so it is polarised along them, and not across them. The glass was melted and quenched between the crystal's faces, with springs to keep the crystal whole, on the learned potential NEP89, and then annealed on the learned potential PET-MAD, while a restraint kept the layers from polarising along the normal. This one was chosen from 8 that r²SCAN relaxed, by their energies, gaps, built-in fields and odd coordinations. It was made with Hf, of which Zr then replaced half, in an ordered pattern. r²SCAN aged it by keeping whichever of 322 local disturbances lowered it, and relaxed its atoms and its period. The disorder of so small a cell leaves a built-in field of about 0.3 V/nm in the orthorhombic Hf₀.₅Zr₀.₅O₂, in r²SCAN. It is one model of many possible local structures.", "method": "Plane-wave PAW DFT in our DFT code, with waves that fade out about a cutoff of 510 eV and end at 561, the one k-point (¼, ¼, ¼) and 0.01 eV of Gaussian smearing. A model of springs sketched routes for this step, with its possible partners and the sides from which they meet. A learned potential followed those, and proposed 4 routes. The meta-GGA r²SCAN took a single point at each one's top, and relaxed the ends of the lowest 3, with all atoms free in a fixed lattice. It ran a climbing-image nudged elastic band of five inner images on 2 of them, and the one with about the lowest top is given, with a preference for the named bonds and for low ends. The screened hybrid HSE06 then relaxed that route's ends and band again. The values in the double range-separated hybrid HISS are single points on HSE06's structures. A charge's periodic images are removed by this study's own solution of Komsa and Pasquarello's model for layered dielectrics. A band edge is the bulk's in the same functional, lined up by the potential in its layer. Every functional's start, top and end were solved with a search for lower electronic states. This is one step at one site of one model, and another mechanism can be lower. The energies have no vibrations, tunnelling or temperature.", "known_errors": "Against 10 measured activation energies of H₂'s reaction with dangling bonds and of the H's loss, with zero-point terms, HSE06 was 0.35 eV off on average (16% of their size). That missed our marks, but beat predicting no change between like cases. The others' mean misses were: HISS 0.36 eV (17%), r²SCAN 0.39 eV (18%). At the Si and Ge of a channel, its barriers counted from H₂ in the gas were on average 0.33 eV too low (21%), and its energies to free an H atom 0.48 eV too high (18%). Some of the measured barriers count from H₂ dissolved in the oxide, which could move that first error by 0.1 eV (6%) either way. Those are all in Si, SiGe, SiC or SiO₂, and no other material's, passivant's or step's energy was checked. In 162 cases drawn at random, a wider search from another seed found a top over 0.1 eV lower in r²SCAN for 11, by up to 1.05 eV (65% of its barrier). In 124 cases, VASP's r²SCAN barrier on the same structures differed by 0.01 eV on average (0.9%).", "notes": ["In r²SCAN another route's start, with the reactants placed otherwise, lies 0.08 eV under this one's, so the barrier from there is that much higher."], "conventions": "The reaction energy is the end's less the start's. Each is this route's own local minimum, with the reactants or the products side by side, and their lowest form can lie well under it. Atoms keep their numbers in the clean stack, but for added ones and the site's own H, which follow those, and z runs across the layers. Each near atom is given in one periodic image, so a bond may cross the cell's edge. An IAO charge is an atom's charge in our DFT code's intrinsic atomic orbitals. This thin cell's gap is wider than the bulk's, so it can hold a carrier on atoms that it would leave in a thick layer.", "bonds_in_HSE06": {"broken": ["Hf47–H286", "O149–Al157", "O149–H287", "Al180–H286"], "formed": ["Hf49–O149", "O149–Al180", "H286–H287"]}, "barrier_eV": {"HSE06": 0.6, "HISS": 0.65, "r²SCAN": 0.49}, "reverse_barrier_eV": {"HSE06": 0.21, "HISS": 0.26, "r²SCAN": 0.2}, "reaction_energy_eV": {"HSE06": 0.39, "HISS": 0.39, "r²SCAN": 0.3}, "agreement_of_the_functionals": {"spread_of_the_barrier": "0.16 eV, or 27% of HSE06's barrier", "all_give_the_reaction_energy_one_sign": true}, "paths": {"HSE06": {"distance_along_it_angstrom": [0.0, 0.48, 0.88, 1.33, 1.98, 2.58, 3.18], "uncorrected_energy_eV": [0.0, 0.03, 0.13, 0.58, 0.43, 0.39, 0.37], "lengths_angstrom": {"Hf47–H286": [2.07, 2.07, 2.1, 2.24, 2.39, 2.49, 2.52], "Hf49–O149": [2.93, 2.56, 2.4, 2.25, 2.15, 2.19, 2.2], "O149–Al157": [2.01, 2.28, 2.51, 2.6, 2.71, 2.75, 2.72], "O149–Al180": [2.72, 2.69, 2.54, 2.51, 2.45, 2.15, 2.06], "O149–H287": [0.98, 0.98, 1.0, 1.4, 1.95, 2.1, 2.39], "Al180–H286": [1.74, 1.75, 1.82, 1.96, 2.16, 2.1, 2.07], "Al200–H286": [2.86, 2.82, 2.73, 2.64, 2.47, 2.57, 2.69], "H286–H287": [1.46, 1.49, 1.35, 0.89, 0.76, 0.76, 0.76]}}, "r²SCAN": {"distance_along_it_angstrom": [0.0, 0.64, 1.18, 1.68, 2.07, 2.56, 3.05], "uncorrected_energy_eV": [0.0, 0.06, 0.47, 0.36, 0.32, 0.29, 0.27], "lengths_angstrom": {"Hf47–H286": [2.07, 2.08, 2.24, 2.37, 2.43, 2.51, 2.49], "Hf49–O149": [2.88, 2.43, 2.26, 2.16, 2.17, 2.2, 2.21], "O149–Al157": [2.03, 2.45, 2.58, 2.68, 2.73, 2.75, 2.73], "O149–Al180": [2.73, 2.61, 2.52, 2.48, 2.32, 2.11, 2.06], "O149–H287": [0.99, 1.0, 1.4, 1.83, 2.02, 2.17, 2.41], "Al180–H286": [1.73, 1.76, 1.95, 2.1, 2.12, 2.1, 2.06], "Al200–H286": [2.85, 2.78, 2.65, 2.51, 2.51, 2.62, 2.68], "H286–H287": [1.43, 1.41, 0.89, 0.77, 0.76, 0.76, 0.76]}}}, "hydrogen's_vibrations_in_r²SCAN": {"moving_atoms_with_all_others_held": ["H286", "H287"], "harmonic_modes_per_cm": {"start": [832, 981, 1179, 1286, 1537, 3039], "top": ["402i", 833, 972, 1241, 1561, 2310], "end": [385, 495, 675, 829, 856, 4124]}, "zero_point_energy_to_add_eV": {"barrier": {"H": -0.12, "D": -0.085}, "reverse_barrier": {"H": -0.028, "D": -0.02}, "reaction_energy": {"H": -0.092, "D": -0.065}}}, "rates": {"about": "Estimates as (kT/h) exp(−barrier/kT), with any zero-point term above, and with no entropy or tunnelling. They are for atoms that already lie as at that end, so the supply of a reactant isn't in them. A barrier under 0.15 eV has none, nor has a path with no top between its ends, or an end that is held or that lies over a dip. The isotope ratio is from the harmonic partition functions of the modes above. An error of 0.1 eV is a factor of 18 at 125 °C, and of 6 at 400 °C.", "forward at 125 °C": {"log10_per_second": {"HSE06": 6.8, "HISS": 6.2, "r²SCAN": 8.2}, "spread_in_decades": 2.0, "rate_over_that_with_D_for_every_moving_H": 2.9}, "forward at 400 °C": {"log10_per_second": {"HSE06": 9.6, "HISS": 9.2, "r²SCAN": 10.4}, "spread_in_decades": 1.2, "rate_over_that_with_D_for_every_moving_H": 2.0}, "reverse at 125 °C": {"log10_per_second": {"HSE06": 10.6, "HISS": 10.0, "r²SCAN": 10.7}, "spread_in_decades": 0.7, "rate_over_that_with_D_for_every_moving_H": 1.9}, "reverse at 400 °C": {"log10_per_second": {"HSE06": 11.8, "HISS": 11.4, "r²SCAN": 11.9}, "spread_in_decades": 0.5, "rate_over_that_with_D_for_every_moving_H": 1.8}}, "electrons_in_HSE06": {"gap of orthorhombic Hf₀.₅Zr₀.₅O₂, eV": 5.57, "start": {"iao_charges": {"H286": -0.27, "H287": 0.35, "Al200": 1.25, "Al180": 1.13, "Hf47": 1.53, "O149": -0.75}}, "top": {"iao_charges": {"H286": -0.14, "H287": 0.2, "Al200": 1.25, "Al180": 1.21, "Hf47": 1.56, "O149": -0.82}}, "end": {"iao_charges": {"H286": -0.01, "H287": 0.12, "Al200": 1.25, "Al180": 1.18, "Hf47": 1.57, "O149": -0.86}}}, "ends_in_HSE06": {"start": [{"atom": "H286", "bonds_angstrom": {"Al180": 1.737, "Hf47": 2.069}, "bond_angles_degrees": [106.1]}, {"atom": "H287", "bonds_angstrom": {"O149": 0.983}}, {"atom": "Al200", "bonds_angstrom": {"O283": 1.825, "O227": 1.846, "O254": 1.871, "O261": 1.885, "O217": 1.922}}, {"atom": "Al180", "bonds_angstrom": {"H286": 1.737, "O211": 1.795, "O237": 1.8, "O137": 1.815, "O265": 1.819}}, {"atom": "Hf47", "bonds_angstrom": {"O120": 2.047, "O130": 2.05, "H286": 2.069, "O274": 2.088, "O137": 2.104, "O261": 2.217, "O110": 2.229}}, {"atom": "O149", "bonds_angstrom": {"H287": 0.983, "Al157": 2.015, "Al161": 2.078, "Zr42": 2.337}, "bond_angles_degrees": [85.1, 90.9, 97.4, 102.0, 106.8, 155.8]}], "end": [{"atom": "H286", "bonds_angstrom": {"H287": 0.757}}, {"atom": "H287", "bonds_angstrom": {"H286": 0.757}}, {"atom": "Al200", "bonds_angstrom": {"O227": 1.821, "O254": 1.846, "O283": 1.864, "O261": 1.902, "O217": 1.904}}, {"atom": "Al180", "bonds_angstrom": {"O211": 1.76, "O265": 1.77, "O137": 1.776, "O237": 1.938, "O149": 2.056}}, {"atom": "Hf47", "bonds_angstrom": {"O120": 1.986, "O130": 2.035, "O137": 2.056, "O274": 2.082, "O110": 2.18, "O261": 2.208}}, {"atom": "O149", "bonds_angstrom": {"Al161": 2.051, "Al180": 2.056, "Hf49": 2.205, "Zr42": 2.429}, "bond_angles_degrees": [83.6, 91.6, 97.4, 100.1, 131.4, 140.9]}]}, "near_atoms_in_HSE06_angstrom": {"start": {"H287": [-0.12, 0.27, 0.2], "H286": [0.66, -0.96, 0.33], "O149": [-0.76, 1.0, 0.09], "Al180": [-0.91, -1.68, 0.54], "O211": [-1.13, -0.7, 2.03], "O130": [0.22, -0.11, -2.29], "O137": [-0.55, -2.42, -1.07], "Zr42": [0.16, 1.95, -1.83], "Hf47": [1.35, -1.63, -1.5], "O283": [1.53, 1.37, 1.69], "Al161": [-2.14, 0.81, 1.64], "O227": [2.04, 1.77, -0.82], "Al157": [0.05, 2.45, 1.24], "O265": [-2.56, -1.27, -0.1], "Al200": [2.86, 0.84, 0.55], "O261": [3.02, -0.85, -0.26], "O131": [-0.25, 3.33, -0.33], "Hf49": [-3.21, 0.54, -1.45], "O271": [-1.26, 2.19, 2.37], "O237": [-0.5, -3.21, 1.4], "O107": [-1.74, 1.35, -2.83], "O274": [1.9, -3.27, -0.32], "O141": [-3.42, 1.31, 0.42], "Al192": [1.29, -3.48, 1.33], "O228": [2.41, -2.45, 2.26], "Al172": [3.67, -1.7, 1.29], "O217": [3.81, -0.04, 1.97], "O110": [2.8, -0.89, -3.02], "O120": [1.6, -3.11, -2.89], "O254": [4.52, 1.31, -0.18], "Al155": [-2.01, -4.06, 1.81]}, "top, those over 0.1 Å from the start": {"H287": [0.0, 0.0, 0.0], "H286": [0.63, -0.57, 0.26], "O149": [-1.13, 0.8, -0.2], "Al180": [-1.02, -1.59, 0.55], "O130": [0.32, -0.1, -2.39], "O137": [-0.55, -2.21, -1.05], "Al157": [0.1, 2.52, 1.31], "O265": [-2.68, -1.34, -0.02], "O131": [-0.25, 3.24, -0.27], "Hf49": [-3.04, 0.55, -1.36], "O141": [-3.53, 1.35, 0.45]}, "end, those over 0.1 Å from the start": {"H287": [0.71, -0.36, 0.93], "H286": [0.99, -1.05, 0.78], "O149": [-1.17, 0.62, -0.18], "Al180": [-1.04, -1.32, 0.47], "O211": [-1.17, -0.59, 2.07], "O130": [0.41, -0.09, -2.44], "O137": [-0.51, -2.05, -1.06], "Hf47": [1.42, -1.66, -1.63], "Al161": [-2.21, 0.89, 1.57], "Al157": [0.08, 2.52, 1.33], "O265": [-2.73, -1.38, -0.06], "O131": [-0.34, 3.16, -0.26], "Hf49": [-3.04, 0.51, -1.34], "O237": [-0.57, -3.01, 1.31], "O107": [-1.68, 1.31, -2.9], "O274": [1.79, -3.26, -0.35], "O141": [-3.55, 1.38, 0.45], "Al192": [1.19, -3.43, 1.31], "O110": [2.87, -0.93, -3.08], "Al155": [-2.03, -3.93, 1.76]}}, "other_routes_in_r²SCAN": ["Its top lies 0.16 eV over the given one's."], "run_times": ["r²SCAN relaxation in our DFT code (285 atoms): 179 s on 16 vCPUs (AMD EPYC).", "r²SCAN single point with a search for lower states in our DFT code, 4 runs (285 to 286 atoms): 318 to 462 s each on 16 vCPUs (AMD EPYC).", "sketches of the reaction's routes from a model of springs: 7 s on 2 vCPUs (AMD EPYC).", "searches for saddles and their ends with a learned potential, and not DFT (286 atoms): 59 s on one shared H100.", "r²SCAN single point in our DFT code, 4 runs (286 atoms): 67 to 75 s each on 16 vCPUs (AMD EPYC).", "r²SCAN relaxation of a reaction's end in our DFT code, 6 runs (286 atoms): 141 to 281 s each on 16 vCPUs (AMD EPYC, Intel Xeon).", "r²SCAN elastic band in our DFT code, 2 runs (286 atoms): 1,157 to 1,186 s each on 16 vCPUs (AMD EPYC).", "HSE06 relaxation in our DFT code (285 atoms): 685 s on 16 vCPUs (AMD EPYC).", "HSE06 single point with a search for lower states in our DFT code, 3 runs (285 to 286 atoms): 50 to 51 s each on one H200.", "HSE06 relaxation of a reaction's end in our DFT code (286 atoms): 19 s on one H200.", "HSE06 relaxation of a reaction's end in our DFT code (286 atoms): 562 s on 16 vCPUs (AMD EPYC).", "HSE06 elastic band in our DFT code (286 atoms): 122 s on one H200.", "HSE06 single point with a search for lower states in our DFT code (286 atoms): 56 s on one H100.", "HISS single point with a search for lower states in our DFT code, 3 runs (285 to 286 atoms): 72 to 99 s each on one H200.", "HISS single point with a search for lower states in our DFT code (286 atoms): 72 s on one H100.", "r²SCAN displacements of hydrogen in our DFT code, 3 runs (286 atoms): 513 to 616 s each on 16 vCPUs (AMD EPYC)."]}